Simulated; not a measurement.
{"formula": "Nb", "space_group": "Im-3m", "property": "magnetic order and moments", "units": {"net spin moment": "μB per formula unit"}, "notes": ["The measured volume is a single paper's, mostly at room temperature, and other papers' can differ from it by 1 or 2%.", "A ground state's magnetic order is among collinear orders.", "A ground state's net spin moment is of the spins alone.", "A hybrid's magnetic order is among a few collinear orders from r²SCAN's search.", "The starting structure is a measured one from the Crystallography Open Database, with 1 atom in the primitive cell.", "A method without structure_from relaxed the crystal itself. Its time sums all of its runs on this crystal, with any search of magnetic orders. A method with structure_from starts from that ground state, whose runs its time leaves out, and so does one with relaxed_again_from, which then relaxes the crystal by its own method. Runs on elements and free atoms, which many crystals share, are mostly left out too. Machines differ, so like runs' times can differ severalfold. K-points are counted before symmetry."], "calculated": {"the local density approximation": [{"method": "LDA", "program": "our DFT code", "values": {"magnetic order": "none", "net spin moment": 0.0}, "volume_above_measured_percent": -4.7, "vCPU_hours": 0.021, "longest_run": "Our DFT code, LDA relaxation (1 atom, 24×24×24 k-mesh, 4 steps): 4 s on 4 vCPUs (AMD EPYC)"}], "GGAs": [{"method": "AM05", "program": "VASP 6.6.1", "values": {"magnetic order": "none", "net spin moment": 0.0}, "volume_above_measured_percent": -2.8}, {"method": "BLYP", "program": "our DFT code", "values": {"magnetic order": "none", "net spin moment": 0.0}, "volume_above_measured_percent": 4.7, "vCPU_hours": 0.029, "longest_run": "Our DFT code, BLYP single point (1 atom, 15×15×15 k-mesh, spin-polarised, light settings): 5 s on 4 vCPUs (AMD EPYC)"}, {"method": "PBE", "program": "our DFT code", "values": {"magnetic order": "none", "net spin moment": 0.0}, "volume_above_measured_percent": 0.8, "vCPU_hours": 0.019, "longest_run": "Our DFT code, PBE single point (2 atoms, 2,048 k-points, spin-polarised, light settings): 3 s on 4 vCPUs (AMD EPYC)"}, {"method": "PBEsol", "program": "our DFT code", "values": {"magnetic order": "none", "net spin moment": 0.0}, "volume_above_measured_percent": -2.6, "vCPU_hours": 0.017, "longest_run": "Our DFT code, PBEsol single point (2 atoms, 2,048 k-points, spin-polarised, light settings): 3 s on 4 vCPUs (AMD EPYC)"}, {"method": "revPBE", "program": "our DFT code", "values": {"magnetic order": "none", "net spin moment": 0.0}, "volume_above_measured_percent": 2.1, "vCPU_hours": 0.023, "longest_run": "Our DFT code, revPBE single point (1 atom, 15×15×15 k-mesh, spin-polarised, light settings): 4 s on 4 vCPUs (AMD EPYC)"}, {"method": "RPBE", "program": "our DFT code", "values": {"magnetic order": "none", "net spin moment": 0.0}, "volume_above_measured_percent": 2.6, "vCPU_hours": 0.021, "longest_run": "Our DFT code, RPBE single point (2 atoms, 2,048 k-points, spin-polarised, light settings): 6 s on 4 vCPUs (AMD EPYC)"}], "GGAs with dispersion forces": [{"method": "BEEF-vdW", "program": "VASP 6.6.1", "values": {"magnetic order": "none", "net spin moment": 0.0}, "volume_above_measured_percent": 1.4}, {"method": "optB86b-vdW", "program": "VASP 6.6.1", "values": {"magnetic order": "none", "net spin moment": 0.0}, "volume_above_measured_percent": -1.0}, {"method": "optB88-vdW", "program": "VASP 6.6.1", "values": {"magnetic order": "none", "net spin moment": 0.0}, "volume_above_measured_percent": 0.5}, {"method": "PBE+D3", "program": "our DFT code", "values": {"magnetic order": "none", "net spin moment": 0.0}, "volume_above_measured_percent": -3.1, "vCPU_hours": 0.02, "longest_run": "Our DFT code, PBE+D3 relaxation (1 atom, 17×17×17 k-mesh, 6 steps): 3 s on 4 vCPUs (AMD EPYC)"}, {"method": "rev-vdW-DF2", "program": "VASP 6.6.1", "values": {"magnetic order": "none", "net spin moment": 0.0}, "volume_above_measured_percent": -0.8}, {"method": "revPBE+D3", "program": "our DFT code", "values": {"magnetic order": "none", "net spin moment": 0.0}, "volume_above_measured_percent": -5.3, "vCPU_hours": 0.032, "longest_run": "Our DFT code, revPBE+D3 relaxation (1 atom, 24×24×24 k-mesh, 4 steps): 11 s on 4 vCPUs (AMD EPYC)"}, {"method": "rVV10", "program": "VASP 6.6.1", "values": {"magnetic order": "none", "net spin moment": 0.0}, "volume_above_measured_percent": 3.4}, {"method": "vdW-DF-cx", "program": "VASP 6.6.1", "values": {"magnetic order": "none", "net spin moment": 0.0}, "volume_above_measured_percent": -2.1}, {"method": "vdW-DF2", "program": "VASP 6.6.1", "values": {"magnetic order": "none", "net spin moment": 0.0}, "volume_above_measured_percent": 7.4}, {"method": "vdW-DF3-opt2", "program": "VASP 6.6.1", "values": {"magnetic order": "none", "net spin moment": 0.0}, "volume_above_measured_percent": -1.1}], "meta-GGAs": [{"method": "LAK", "program": "VASP 6.6.1", "values": {"magnetic order": "none", "net spin moment": 0.0}, "volume_above_measured_percent": 5.6}, {"method": "MS2", "program": "VASP 6.6.1", "values": {"magnetic order": "none", "net spin moment": 0.0}, "volume_above_measured_percent": -0.9}, {"method": "OFR2", "program": "VASP 6.6.1", "values": {"magnetic order": "none", "net spin moment": 0.0}, "volume_above_measured_percent": -0.7}, {"method": "revTPSS", "program": "VASP 6.6.1", "values": {"magnetic order": "none", "net spin moment": 0.0}, "volume_above_measured_percent": -1.4}, {"method": "r²SCAN", "program": "our DFT code", "values": {"magnetic order": "none", "net spin moment": 0.0}, "volume_above_measured_percent": 0.2, "vCPU_hours": 0.044, "longest_run": "Our DFT code, r²SCAN single point (2 atoms, 2,048 k-points, spin-polarised, light settings): 11 s on 4 vCPUs (AMD EPYC)"}, {"method": "r²SCAN", "program": "VASP 6.6.1", "values": {"magnetic order": "none", "net spin moment": 0.0}, "volume_above_measured_percent": 0.4}, {"method": "r²SCAN+D3", "program": "our DFT code", "values": {"magnetic order": "none", "net spin moment": 0.0}, "volume_above_measured_percent": -1.6, "vCPU_hours": 0.043, "longest_run": "Our DFT code, r²SCAN+D3 single point (2 atoms, 2,048 k-points, spin-polarised, light settings): 14 s on 4 vCPUs (Intel Xeon)"}, {"method": "r²SCAN+D4", "program": "our DFT code", "values": {"magnetic order": "none", "net spin moment": 0.0}, "volume_above_measured_percent": -0.3, "vCPU_hours": 0.041, "longest_run": "Our DFT code, r²SCAN+D4 single point (2 atoms, 2,048 k-points, spin-polarised, light settings): 8 s on 4 vCPUs (AMD EPYC)"}, {"method": "r²SCAN+rVV10", "program": "our DFT code", "values": {"magnetic order": "none", "net spin moment": 0.0}, "volume_above_measured_percent": -0.6, "vCPU_hours": 0.054, "longest_run": "Our DFT code, r²SCAN+rVV10 single point (2 atoms, 1,458 k-points, spin-polarised, light settings): 12 s on 4 vCPUs (AMD EPYC)"}, {"method": "SCAN", "program": "VASP 6.6.1", "values": {"magnetic order": "none", "net spin moment": 0.0}, "volume_above_measured_percent": -0.3}], "hybrid functionals": [{"method": "B3LYP", "program": "our DFT code", "values": {"magnetic order": "none", "net spin moment": 0.0}, "volume_above_measured_percent": 3.0, "vCPU_hours": 9.3, "longest_run": "Our DFT code, B3LYP relaxation (1 atom, 14×14×14 k-mesh, spin-polarised, 5 steps): 6.0 min on 16 vCPUs (Intel Xeon)"}, {"method": "HSE06", "program": "our DFT code", "values": {"magnetic order": "none", "net spin moment": 0.0}, "volume_above_measured_percent": -0.3, "vCPU_hours": 0.66, "longest_run": "Our DFT code, HSE06 relaxation (1 atom, 14×14×14 k-mesh, 4 steps): 66 s on 16 vCPUs (AMD EPYC)"}, {"method": "HSE06+D3", "program": "our DFT code", "values": {"magnetic order": "none", "net spin moment": 0.0}, "volume_above_measured_percent": -5.9, "vCPU_hours": 1.1, "longest_run": "Our DFT code, HSE06+D3 single point (1 atom, 14×14×14 k-mesh, spin-polarised): 95 s on 16 vCPUs (AMD EPYC)"}, {"method": "HSEsol", "program": "our DFT code", "values": {"magnetic order": "none", "net spin moment": 0.0}, "volume_above_measured_percent": -2.5, "vCPU_hours": 0.87, "longest_run": "Our DFT code, HSEsol relaxation (1 atom, 14×14×14 k-mesh, 5 steps): 82 s on 16 vCPUs (Intel Xeon)"}, {"method": "PBE0", "program": "our DFT code", "values": {"magnetic order": "none", "net spin moment": 0.0}, "volume_above_measured_percent": 0.1, "vCPU_hours": 1.7, "longest_run": "Our DFT code, PBE0 single point (1 atom, 14×14×14 k-mesh, spin-polarised): 2.7 min on 16 vCPUs (Intel Xeon)"}, {"method": "r²SCAN0", "program": "our DFT code", "values": {"magnetic order": "none", "net spin moment": 0.0}, "volume_above_measured_percent": -0.1, "vCPU_hours": 1.6, "longest_run": "Our DFT code, r²SCAN0 single point (1 atom, 14×14×14 k-mesh, spin-polarised): 2.6 min on 16 vCPUs (Intel Xeon)"}, {"method": "r²SCANh", "program": "our DFT code", "values": {"magnetic order": "none", "net spin moment": 0.0}, "volume_above_measured_percent": 0.4, "vCPU_hours": 6.3, "longest_run": "Our DFT code, r²SCANh single point (1 atom, 17×17×17 k-mesh, spin-polarised): 3.4 min on 16 vCPUs (Intel Xeon)"}]}}